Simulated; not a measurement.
{"formula": "BaRuIrP2", "space_group": "I-4m2", "property": "relaxed structure and formation energy", "method": {"name": "r²SCAN", "program": "our DFT code", "known_error": "On compounds other than oxides and halides in our tests, it missed measured formation enthalpies by 0.06 eV per atom and volumes by 1.6% on average. Its competing phases and elements may have used any of our builds. Put on one zero, their energies agreed within 0.13 meV per atom in nine of ten, but about one magnetic run in fifty ended in another state."}, "notes": ["A learned potential took the relaxation's first steps, and DFT finished it. No distortion of lower symmetry was looked for, except any that an order of spins or orbitals brings, so the crystal may be unstable against one.", "The values with spin–orbit coupling rest on a further run, with no atom moved. All the others leave it out. In our tests on six compounds, our DFT code and VASP differed by 0.01 eV per atom on average in the coupling's effect on the formation energy.", "The hull is built from a list of measured and predicted phases of these elements, in the same method. Most of those were relaxed by a learned potential and then loosely by DFT, which in a few left the potential's cell as it was.", "In our tests the cohesive energies of 22 transition metals missed by 0.4 eV per atom on average, and a compound carries its elements' errors in proportion.", "The states at the Fermi level are averaged over about 0.1 eV.", "The formation energy is relative to bcc Ba, hcp Ru, fcc Ir and black P (measured enthalpies usually start from red P or else from white P, which lies higher).", "Our list of phases has no other structure of this formula, so none was compared."], "values": {"formation_energy_eV_per_atom": -1.075, "energy_above_hull_meV_per_atom": 0, "cohesive_energy_eV_per_atom": 5.52, "band_gap_eV": 0.0, "states_at_fermi_level_per_eV_per_atom": 0.33, "unenhanced_sommerfeld_coefficient_mJ_per_K2_per_mol_of_atoms": 0.77, "density_g_per_cm3": 8.16, "volume_Å3_per_atom": 20.03, "magnetic_order": "none", "formation_energy_with_spin_orbit_eV_per_atom": -1.063, "band_gap_with_spin_orbit_eV": 0.0, "states_at_fermi_level_with_spin_orbit_per_eV_per_atom": 0.32, "dimensions_of_bonding": 3, "is_polar": false, "nearest_neighbours_Å": {"Ir–P": 2.33, "Ru–P": 2.33, "Ba–P": 3.43}, "neighbours": {"Ba": "8 P at 3.43 Å [BaP₈ cube]", "Ru": "4 P at 2.33 Å and 4 Ir at 2.83 Å [RuP₄ tetrahedron, angles 105 to 118°]", "Ir": "4 P at 2.33 Å and 4 Ru at 2.83 Å [IrP₄ tetrahedron, angles 105 to 118°]", "P": "2 Ru at 2.33 Å, 2 Ir at 2.33 Å and 4 Ba at 3.43 Å"}, "shortest_distances_of_other_pairs_Å": {"Ba–Ru": 3.72, "Ba–Ir": 3.72, "Ba–Ba": 4.0, "Ru–Ru": 4.0, "Ir–Ir": 4.0}, "lowest_mixture_of_other_formulas": [{"formula": "BaIr2P2", "space_group": "C2/c", "share_of_atoms": 0.5, "formation_energy_eV_per_atom": -1.009, "structure_is_from": "Alexandria"}, {"formula": "BaRu2P2", "space_group": "I4/mmm", "share_of_atoms": 0.5, "formation_energy_eV_per_atom": -1.083, "structure_is_from": "the Materials Project"}], "energy_above_that_mixture_meV_per_atom": -29}, "structure": {"cell": {"a": 3.996, "c": 12.544}, "sites": [["Ba", "2a", 0, 0, 0], ["Ru", "2c", 0, 0.5, 0.25], ["Ir", "2d", 0, 0.5, 0.75], ["P", "4e", 0, 0, 0.3457]], "relaxed_in": "r²SCAN", "before_relaxation": {"source": "a calculated one from the Open Quantum Materials Database", "space_group": "I-4m2", "cell": {"a": 4.027, "c": 12.529}, "sites": [["Ba", "2a", 0, 0, 0], ["Ru", "2c", 0, 0.5, 0.25], ["Ir", "2d", 0, 0.5, 0.75], ["P", "4e", 0, 0, 0.3471]]}}, "notes_on_the_results": {"notes": ["Through its 8 P, Ba shares faces with 4 Ba, edges with 4 Ba, 4 Ru and 4 Ir, and corners with 8 Ru and 8 Ir. Through its 4 P, Ru shares edges with 4 Ba and 4 Ir, and corners with 8 Ba and 4 Ru (Ru–P–Ru 118°). Through its 4 P, Ir shares edges with 4 Ba and 4 Ru, and corners with 8 Ba and 4 Ir (Ir–P–Ir 118°).", "The BaIr₂P₂ in the mixture lies 28 meV per atom below a measured form, which is in space group I4/mmm (COD 1531850).", "The relaxed crystal is itself among the listed phases, one from Alexandria.", "No lower state came from starting with parallel or opposed spins."]}, "run_times": {"relaxation_and_ground_state": ["The learned potential PET-MAD, first guess at the structure, which DFT may not use (5 atoms): 10 s on 4 vCPUs (AMD EPYC).", "Our DFT code, r²SCAN single point, 10 runs: from 4 s (5 atoms, 400 k-points, light settings) to 22 s (10 atoms, 196 k-points, spin-polarised, light settings) on 4 vCPUs (AMD EPYC), summing to 1.7 min.", "Our DFT code, r²SCAN single point (10 atoms, 288 k-points, spin-polarised, light settings): 20 s on 16 vCPUs (AMD EPYC).", "Our DFT code, r²SCAN relaxation (5 atoms, 400 k-points, 5 steps): 7 s on 4 vCPUs (AMD EPYC).", "Our DFT code, r²SCAN single point with band energies (5 atoms, 512 k-points, bands at 210 k-points): 23 s on 4 vCPUs (AMD EPYC).", "Our DFT code, r²SCAN single point with density of states (5 atoms, 243 k-points, 1,944-point k-mesh for the density of states): 8 s on 4 vCPUs (AMD EPYC).", "Our DFT code, r²SCAN+SOC single point with density of states (5 atoms, 243 k-points, 1,944-point k-mesh for the density of states): 17 s on 16 vCPUs (AMD EPYC).", "Together these used 20 vCPU-minutes."]}}